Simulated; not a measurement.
{"formula": "TiV4Fe", "space_group": "C2/m", "property": "altermagnetism and spin splitting", "method": {"name": "r²SCAN", "program": "dft", "known_error": "Its classing of a given order agreed with a second analysis for all 137 antiferromagnets in our tests, so it is as sure as the calculated order and structure."}, "notes": ["The remaining notes are on the crystal's structure and ground state.", "r²SCAN puts the magnetic metals Cr, Fe and Co too low in energy beside many of their compounds, so one that has been made can seem unstable, most of all where that element is among its competing phases.", "r²SCAN can give a metal moments that are too large, or that the real one lacks, and can choose the wrong order."], "structure": {"cell": {"a": 9.029, "b": 4.228, "c": 5.241, "beta": 125.16}, "sites": [["Ti", "2a", 0, 0, 0], ["V", "4i", 0.3209, 0, 0.6516], ["V", "4i", 0.3432, 0, 0.1725], ["Fe", "2c", 0, 0, 0.5]], "relaxed_in": "r²SCAN", "starting_structure": "a calculated one from the Alexandria database"}, "values": {"is_altermagnet": false, "largest_spin_moment_within_a_sphere_μB": 1.86}, "ground_state": {"method": "r²SCAN", "program": "dft", "energy_above_hull_meV_per_atom": 61, "magnetic_order": "antiferromagnetic"}, "notes_on_the_results": {"notes": ["In the calculated order, spins are opposed in all of the V1–V1 pairs at 2.51 Å and in all of the Fe–V1 pairs at 2.52 Å. An element's sites are numbered as they come in the structure. The real crystal's pattern can be another.", "It isn't an altermagnet, since a translation takes one spin's atoms to the other's, which makes the two spins' bands the same at every k-point. None of the orders that were searched is one."]}}